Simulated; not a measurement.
{"subject": "Diffusion of one W adatom on bare θ-TaN(0001), ending in Ta", "series": ["Adatoms on bare θ-TaN(0001), ending in Ta, in which the adatom changes", "W adatoms on bare faces of compounds and semiconductors, in which the substrate changes"], "substrate": "The cell has Ta₄₈N₃₆ and one adatom, in 10.15 × 10.15 Å at 120°, and is 24.1 Å high. The slab was cut from the bulk crystal, with 7 atomic layers, and Ta outermost on both sides. The lowest 3 are held at the bulk's places. Its lattice constants are r²SCAN+rVV10's. θ-TaN has the structure of WC, and isn't the usual hexagonal phase, ε. Barrier films are mostly cubic or amorphous. The clean slab was relaxed in each semilocal method, also from one random shake, which found nothing lower by over 0.02 eV.", "method": {"rev-vdW-DF2": "Plane-wave PAW in the DFT code, with a cutoff of 510 eV (the middle of a smooth one), 3 × 3 k-points centred on Γ, Gaussian smearing of 0.15 eV extrapolated to zero, and a dipole correction. Sites and saddles were run without spin, unless a test of each found a lower magnetic state. Each site and saddle is converged to 0.03 eV/Å on DFT's own forces, and each saddle's DFT curvature along its path is negative or nearly zero, unless a doubt says otherwise. Forces had an SCF tolerance of 1e-6 eV an atom, which is looser than the default. Each energy had the default, and the program's search for lower electronic states. In a magnetic slab that search keeps the order of the slab's moments.", "r²SCAN+rVV10": "Converged in the same way in the same cell, with a cutoff of 510 eV. Its points began at rev-vdW-DF2's, and it had no search of its own for other sites or paths.", "RPBE": "Converged in the same way in the same cell, with a cutoff of 510 eV. Its points began at rev-vdW-DF2's, and it had no search of its own for other sites or paths.", "search": "The learned potential PET-MAD-S v1.6.0 and then PET-OMat-S v1.0.0, corrected to this case's 14 rev-vdW-DF2 points, proposed the structures. From 6 unlike places it found 2 sites and traced 2 paths between sites. Exchange with the surface's atoms isn't covered. Every energy here is DFT's, but which sites a saddle joins, and the stability of each point in other directions, rest on that corrected potential.", "left_out": "The energies have no zero-point or thermal part, and no spin–orbit coupling. The cell is neutral, and the surface has no defects but those named."}, "known_errors": ["Against 87 measured barriers on flat faces, mostly of metals, r²SCAN+rVV10's median error is 26% (0.08 eV), more often too high than too low, which misses our mark of 20%. Between cases that share an adatom or a substrate and differ by over 0.1 eV, it has the right order in 169 of 186 pairs, with a mean error of 47% of the mean difference. The measurements have errors too, and those of different laboratories sometimes differ severalfold. Only 9 of them aren't on metals (Ge(001), Si(001), TiO2(110), graphene), and there the median error is 31% (0.09 eV), or 26% in PBEsol.", "Against 26 measured adsorption energies of metal atoms, nearly all on metals, r²SCAN+rVV10's median error is 26% (0.53 eV; always guessing the measured median gives 15%), and it binds too strongly in 21. That misses our mark of 10%.", "A harder search from other starts, begun on another potential, was made for 19 random cases of this sort (4 slower ones, on the less symmetric faces above all, had not ended, and may do worse). It changed 1 of 18 barriers by over 0.03 eV (+0.12 eV), and 3 more had a value in only one of the searches. Rearranged structures are only met by chance, and it met one over 0.1 eV below the usual search's lowest in 4 of those cases. In one its lowest site was 0.1 eV (3%) lower.", "Thicker or wider slabs of this sort weren't tried with an adatom."], "meanings": "An adsorption energy is from the clean slab and the free atom, and is negative where the atom binds. A barrier for hopping is the highest saddle on the lowest route that was found from the adatom's lowest site to a copy of it, less that site's energy. A structure counts as rearranged, and not as a site, if an atom of the slab has left its place, or if the adatom lies over 2 Å below where it would touch the slab from above (by covalent radii).", "doubts": ["Some of these results are doubtful; see the notes after them."], "energies_eV": {"barrier for hopping, in the easiest direction": {"rev-vdW-DF2": 0.333, "r²SCAN+rVV10": 0.381, "RPBE": 0.332}, "adsorption energy": {"rev-vdW-DF2": -6.954, "r²SCAN+rVV10": -6.482, "RPBE": -5.991}}, "agreement_between_methods": ["The barrier for hopping spans 0.049 eV among these 3 methods, or 14% of their mean size.", "The adsorption energy spans 0.963 eV among these 3 methods, or 15% of their mean size.", "They agree on the sign of each energy that more than one of them gives."], "rates_per_second": {"about": "At 25, 100, 250 and 400 °C, for crossing one copy of that saddle from the site that its barrier counts from, by transition-state theory with no tunnelling or recrossing. Every method takes rev-vdW-DF2's prefactors, which treat the adatom alone, on a held slab, as a quantum harmonic oscillator. The prefactors haven't been checked against measurements, and an error of 0.1 eV in a barrier changes a rate 49-fold at 25 °C and 5.6-fold at 400 °C.", "hopping, in the easiest direction": {"prefactor": "1.8e12, 1.8e12, 1.8e12, 1.8e12 (from vibrations of 2.4, 2.4 and 5.5 THz at the site, and 3.2 and 5.5 THz across the saddle)", "rev-vdW-DF2": "4.3e6, 5.8e7, 1.1e9, 5.9e9", "r²SCAN+rVV10": "6.7e5, 1.3e7, 3.9e8, 2.6e9", "RPBE": "4.5e6, 6.0e7, 1.2e9, 6.0e9", "fastest_over_slowest": "6.7, 4.6, 3, 2.3"}}, "routes_in_rev-vdW-DF2": {"barrier for hopping, in the easiest direction": "Routes of this height span the whole plane. On the corrected potential one of them has 2 moves, of 1.7 and 1.7 Å, and advances by (-2.5, -1.5) Å."}, "sites_and_saddles_in_rev-vdW-DF2": {"lowest site": {"nearest_neighbours_A": "3 Ta at 2.57", "height_over_the_clean_slab's_outermost_atom_A": 1.9, "most_displaced_atom_of_the_slab": "N, by 0.05 Å", "adatom's_Bader_charge_e": -0.58, "adatom's_Hirshfeld_moment_muB": 0.0, "change_in_the_work_function_eV": -0.59, "atoms_around_the_adatom_A": "W 0.00 0.00 0.00; Ta -1.72 0.00 -1.91; Ta 0.86 1.49 -1.91; Ta 0.86 -1.49 -1.91; N 1.69 0.00 -3.36; N -0.85 1.47 -3.36; N -0.85 -1.47 -3.36; Ta 3.40 0.00 -1.87; Ta -1.70 -2.94 -1.87; Ta -1.70 2.94 -1.87"}, "saddle of the hop": {"energy_over_the_lowest_site_eV": 0.333, "nearest_neighbours_A": "2 Ta at 2.48", "height_over_the_clean_slab's_outermost_atom_A": 1.92, "most_displaced_atom_of_the_slab": "Ta, by 0.10 Å", "adatom's_Bader_charge_e": -0.53, "adatom's_Hirshfeld_moment_muB": 0.0, "change_in_the_work_function_eV": -0.54, "adatom's_rough_share_of_the_motion_along_the_path": 0.96, "atoms_around_the_adatom_A": "W 0.00 0.00 0.00; Ta -1.29 0.81 -1.96; Ta 1.34 -0.71 -1.96; Ta -1.20 -2.09 -1.84; Ta 1.28 2.21 -1.87; N -0.39 -0.68 -3.39; N -0.38 2.27 -3.39; N 2.15 0.81 -3.39"}, "other site 1": {"energy_over_the_lowest_site_eV": 0.141, "nearest_neighbours_A": "3 Ta at 2.57", "height_over_the_clean_slab's_outermost_atom_A": 1.94, "most_displaced_atom_of_the_slab": "N, by 0.03 Å", "adatom's_Bader_charge_e": -0.44, "adatom's_Hirshfeld_moment_muB": 0.0, "change_in_the_work_function_eV": -0.5, "atoms_around_the_adatom_A": "W 0.00 0.00 0.00; Ta 1.70 0.00 -1.93; Ta -0.85 1.47 -1.93; Ta -0.85 -1.47 -1.93; N 0.00 0.00 -3.41; Ta 1.68 2.91 -1.93; Ta 1.68 -2.91 -1.93; Ta -3.36 0.00 -1.93"}}, "clean_surface": {"work_function_eV": {"rev-vdW-DF2": 5.22, "r²SCAN+rVV10": 5.22, "RPBE": 4.92}, "top_layer's_d_band_centre_from_the_Fermi_level_eV": {"rev-vdW-DF2": {"Ta": 1.27}}, "largest_Hirshfeld_moment_of_an_atom_muB": {"rev-vdW-DF2": 0.0, "r²SCAN+rVV10": 0.32, "RPBE": 0.0}}, "free_atom": {"moment_muB": {"rev-vdW-DF2": 6.0, "r²SCAN+rVV10": 6.0, "RPBE": 6.0}, "note": "Each is that method's lowest state, while the real atom has 4 unpaired electrons (by ASE's table)."}, "notes_on_the_results": {"doubts": ["For the clean slab, the program warned in r²SCAN+rVV10 that a lower magnetic order may exist.", "For the clean slab, the program warned in r²SCAN+rVV10 that it couldn't confirm the electronic state as the lowest.", "The clean slab is magnetic in r²SCAN+rVV10 (up to 0.32 μB on an atom), but not in rev-vdW-DF2 and RPBE. That magnetism may be an error of the functional, which its values then carry."]}, "run_times": ["r²SCAN+rVV10 relaxation of a clean slab (84 atoms): 3,736 s on 16 vCPUs (AMD EPYC).", "rev-vdW-DF2 relaxation of a clean slab, 2 runs (84 atoms): 76 to 416 s each on 16 vCPUs (AMD EPYC).", "search for sites and paths on the learned potential PET-MAD-S v1.6.0 (85 atoms): 92 s on 8 vCPUs (AMD EPYC).", "rev-vdW-DF2 single points that steer the search in the DFT code, 2 runs (85 atoms): 241 to 355 s each on 16 vCPUs (AMD EPYC).", "search for sites and paths on the learned potential PET-OMat-S v1.0.0, corrected to the DFT points so far, 4 runs (85 atoms): 78 to 128 s each on 8 vCPUs (AMD EPYC).", "rev-vdW-DF2 points that settle a minimum, and its search for lower states, in the DFT code, 2 runs (85 atoms): 402 to 551 s each on 16 vCPUs (AMD EPYC).", "rev-vdW-DF2 points that settle a saddle, and its search for lower states, in the DFT code (85 atoms): 695 s on 16 vCPUs (AMD EPYC).", "rev-vdW-DF2 single point of a clean slab, with the search for lower states, in the DFT code (84 atoms): 363 s on 16 vCPUs (AMD EPYC).", "rev-vdW-DF2 states of a free atom in the DFT code (1 atoms): 27 s on 8 vCPUs (AMD EPYC).", "rev-vdW-DF2 single points for the adatom's vibrations in the DFT code, 2 runs (85 atoms): 279 to 328 s each on 16 vCPUs (AMD EPYC).", "r²SCAN+rVV10 single point of a clean slab, with the search for lower states, in the DFT code (84 atoms): 2,567 s on 16 vCPUs (AMD EPYC).", "r²SCAN+rVV10 states of a free atom in the DFT code (1 atoms): 32 s on 8 vCPUs (AMD EPYC).", "r²SCAN+rVV10 points that settle a minimum, and its search for lower states, in the DFT code, 2 runs (85 atoms): 2,934 to 3,988 s each on 16 vCPUs (AMD EPYC).", "r²SCAN+rVV10 points that settle a saddle, and its search for lower states, in the DFT code (85 atoms): 2,892 s on 16 vCPUs (AMD EPYC).", "RPBE relaxation of a clean slab, 2 runs (84 atoms): 134 to 441 s each on 16 vCPUs (AMD EPYC).", "RPBE single point of a clean slab, with the search for lower states, in the DFT code (84 atoms): 514 s on 16 vCPUs (AMD EPYC).", "RPBE states of a free atom in the DFT code (1 atoms): 16 s on 8 vCPUs (AMD EPYC).", "RPBE points that settle a minimum, and its search for lower states, in the DFT code, 2 runs (85 atoms): 472 to 620 s each on 16 vCPUs (AMD EPYC).", "RPBE points that settle a saddle, and its search for lower states, in the DFT code (85 atoms): 641 s on 16 vCPUs (AMD EPYC)."]}